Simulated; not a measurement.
{"material": "amorphous SiO₂/largely crystalline HfO₂ with an oxide layer of 50% La and 50% Sc", "family": "dipole layers between amorphous silica and largely crystalline hafnia", "design": {"dopant": "La", "codopant": "Sc", "share": 50}, "added_cations_1e14_per_cm2": {"La": 3.63, "Sc": 3.63}, "method": "Learned potentials made this structure. NEP89 quenched the two films, and PET-MAD relaxed them, and then, with every mass set to 25 u, melted the middle of the stack at 5000 K, held it at 3200 K for 4.5 ps, cooled it to 1400 K in 9 ps and then to 100 K, and relaxed it. r²SCAN at 500 eV (PAW, Γ point, dipole correction) then relaxed it for up to 12 steps, towards 0.12 eV/Å. Atoms tagged 0 stayed where the potentials put them, and those tagged 2 moved as one body. The undoped stacks' and crystalline oxides' values were calculated beforehand in the DFT code, with the same PAW files. A threshold shift is the vacuum step of a blank, which is the same stack with a layer of HfO₂, less this stack's.", "check_against_measurements": "This method missed its check: for six elements, differences between mean shifts were 0.32 V off, where 0.25 was allowed and predicting no change gives 0.44. That supports a large change's direction, and not its size. The other quantities are unchecked. Measured with Sc alone, in other stacks: −0.05 V for a whole film of its oxide, with fixed charge taken out (Adachi et al., ECS Transactions 11(4), 157, 2007).", "limits": "There is no silicon channel, gate metal or fixed charge, and the layer was put at the interface by hand. The potentials have no explicit long-range electrostatics. PET-MAD's energies favour large dipoles more than r²SCAN's do, so it probably exaggerates differences between layers. The slab's free faces can set its gap. The melt's height is fixed by an assumed volume for each oxide, which the added thickness mostly repeats.", "note": "This is one small glass. Its step scatters from glass to glass by 0.6 to 1.2 V, depending on the layer, so only the mean of many is a prediction. A state's shares are as the DFT code divides it among the atoms, and another division would give other shares.", "zero_of_the_shifts": "The blank only adds HfO₂ to HfO₂, which should shift nothing, yet its vacuum step lies 0.26 ± 0.05 V from that of the stack with no layer, for an unknown cause. So the zero of these shifts is unsure by about that much, and those from the blank were mostly more negative than the measured ones.", "threshold_shift_of_all_cells_V": {"mean": -0.437, "standard_error": 0.065, "cells": 128, "mean_from_the_stack_with_no_layer": -0.172}, "r2SCAN": {"vacuum_step_hafnia_less_silica_eV": -0.807, "slab_gap_eV": 4.152, "highest_filled_state_shares": {"O": 0.94, "Si": 0.0, "Hf": 0.02, "Sc": 0.02, "La": 0.01}, "lowest_empty_state_shares": {"O": 0.4, "Si": 0.0, "Hf": 0.58, "Sc": 0.0, "La": 0.01}, "threshold_shift_V": -0.818, "largest_force_left_eV_per_angstrom": 0.118, "dopants": {"La": {"effective_coordination_number": 6.1, "oxygen_bond_angstrom": 2.497, "share_of_its_oxygens_on_Si": 0.44, "share_of_its_oxygens_on_Hf": 0.72}, "Sc": {"effective_coordination_number": 4.09, "oxygen_bond_angstrom": 2.027, "share_of_its_oxygens_on_Si": 0.53, "share_of_its_oxygens_on_Hf": 0.59}}, "Si_O_Si_bridges": 42, "oxygens_on_one_Si": 12, "O_O_bonds": 0}, "structure_from_the_learned_potentials": {"cell_angstrom": [10.5, 10.5, 29.0], "elements": "O Si O O O O O O O O O O O Si Si Si O O Si Si O O O O Si Si O Si Si O Si O Si O O O O Si O Si Si O O O Si O O O O O Si O O O O O O O Si O Si O Si O O Si Si Si Si O O O O Hf O O O Hf O O O Hf O O Hf O O Hf Hf O O Hf O O O O Hf O O O O Hf Hf O Hf O Hf Hf O Hf O O O Hf O O Hf O O Hf O O O Hf Hf O Hf O O O O Hf Hf O O Hf O O O O O Hf O O O Sc O O O O La O O La O La O O Sc O Sc La Sc O", "tags": "10011000111011110011001000001110011011000111110101101001111000011100110012112122211122112221111112212122222121121222112122112111221221122111222111111111111111111111", "positions_angstrom": [[1.09, 6.344, 14.994], [8.002, 7.991, 6.019], [7.133, 3.147, 7.39], [7.957, 7.248, 12.48], [3.718, 8.245, 9.942], [8.863, 3.274, 5.482], [6.727, 7.056, 5.632], [1.797, 2.548, 8.469], [9.565, 5.665, 11.042], [5.138, 3.903, 19.355], [2.476, 3.379, 14.618], [3.029, 1.208, 6.555], [1.361, 8.834, 10.869], [0.836, 7.702, 15.722], [7.18, 3.007, 10.853], [3.862, 6.424, 13.611], [7.755, 9.486, 5.357], [6.931, 1.698, 5.133], [3.733, 3.477, 13.6], [1.655, 7.536, 11.789], [6.109, 5.636, 7.765], [7.339, 0.576, 7.494], [6.623, 4.335, 10.14], [2.779, 5.827, 8.371], [5.842, 5.8, 6.178], [6.678, 1.872, 8.26], [9.803, 2.257, 7.938], [6.895, 0.259, 5.935], [3.93, 9.838, 9.735], [8.868, 6.916, 17.71], [9.914, 4.154, 11.501], [10.271, 7.116, 8.15], [10.006, 3.238, 6.619], [5.398, 6.977, 13.511], [3.848, 2.001, 12.664], [5.298, 10.439, 5.937], [8.436, 9.924, 13.49], [5.137, 1.065, 12.032], [10.113, 4.796, 7.065], [2.876, 5.554, 6.771], [8.895, 7.682, 8.809], [7.373, 1.907, 9.701], [1.226, 7.788, 17.294], [0.165, 7.436, 12.485], [9.287, 7.176, 11.584], [1.109, 0.205, 12.595], [8.03, 8.326, 7.604], [6.197, 2.288, 11.905], [1.516, 6.285, 6.186], [2.816, 7.572, 12.965], [1.291, 10.449, 10.996], [4.183, 9.732, 8.103], [0.205, 4.05, 12.859], [0.881, 2.665, 5.97], [4.234, 6.1, 6.047], [9.291, 8.24, 10.29], [4.916, 6.116, 9.981], [5.077, 0.166, 10.619], [3.401, 6.64, 9.69], [3.01, 3.944, 6.578], [10.464, 6.344, 6.726], [6.355, 4.455, 5.363], [4.367, 0.51, 7.14], [0.061, 3.4, 10.234], [0.271, 0.807, 10.03], [6.365, 5.728, 9.338], [2.219, 2.569, 6.889], [7.271, 3.165, 5.777], [0.363, 2.212, 9.194], [7.702, 6.626, 9.405], [9.401, 7.14, 5.72], [5.075, 1.674, 8.043], [4.658, 6.18, 17.903], [9.169, 10.051, 23.439], [4.659, 10.45, 18.967], [0.26, 7.341, 20.203], [5.668, 8.587, 22.046], [8.951, 0.847, 19.702], [2.169, 0.81, 21.859], [2.169, 3.335, 22.047], [7.419, 0.844, 23.815], [8.344, 4.841, 16.734], [3.763, 1.998, 20.277], [9.828, 8.423, 15.629], [7.418, 7.469, 22.335], [3.917, 6.095, 23.806], [7.702, 3.198, 15.801], [5.275, 7.188, 16.192], [2.169, 10.052, 23.44], [3.92, 8.903, 23.866], [9.167, 0.804, 21.856], [5.805, 8.923, 19.765], [6.217, 8.45, 17.836], [1.605, 1.329, 17.858], [2.326, 4.219, 18.009], [10.414, 4.836, 19.209], [0.615, 3.231, 18.234], [3.919, 0.845, 23.81], [2.169, 8.585, 22.048], [4.301, 7.463, 20.17], [5.669, 6.061, 21.854], [2.255, 0.788, 19.733], [3.918, 2.22, 22.34], [9.168, 3.33, 22.05], [5.669, 4.804, 23.436], [7.416, 3.654, 23.865], [3.917, 7.471, 22.337], [0.827, 9.956, 17.295], [7.418, 8.903, 23.862], [9.13, 6.29, 19.647], [1.844, 9.541, 19.036], [0.42, 3.652, 23.865], [7.282, 10.239, 19.743], [5.67, 10.053, 23.439], [9.17, 8.582, 22.047], [0.416, 6.093, 23.815], [5.356, 0.068, 16.988], [7.546, 5.067, 18.835], [9.172, 6.054, 21.854], [5.77, 5.71, 19.536], [2.163, 6.059, 21.856], [3.919, 3.654, 23.865], [4.063, 1.208, 16.0], [8.204, 8.635, 16.89], [0.418, 7.465, 22.34], [0.472, 1.812, 20.142], [5.672, 1.956, 19.615], [3.644, 4.969, 12.843], [0.419, 8.901, 23.867], [7.418, 6.096, 23.807], [1.561, 9.141, 15.24], [2.168, 4.803, 23.438], [7.418, 2.217, 22.341], [9.196, 2.114, 18.19], [5.866, 1.972, 17.696], [0.419, 2.217, 22.339], [5.668, 3.337, 22.045], [9.545, 9.878, 18.18], [7.546, 2.242, 20.284], [7.338, 0.028, 16.488], [5.671, 0.811, 21.858], [9.169, 4.802, 23.439], [0.416, 0.842, 23.811], [7.242, 7.351, 20.208], [6.482, 5.501, 16.095], [0.547, 4.498, 14.731], [2.705, 0.277, 10.241], [5.123, 3.6, 14.421], [8.423, 3.449, 11.78], [8.972, 5.401, 14.93], [4.353, 3.703, 16.722], [2.2, 6.38, 10.772], [4.511, 9.086, 15.828], [7.055, 5.016, 13.812], [3.744, 6.244, 15.236], [2.125, 6.491, 19.104], [7.063, 8.011, 15.361], [10.282, 3.801, 16.525], [6.91, 8.746, 13.474], [10.316, 0.66, 15.706], [10.232, 9.988, 14.078], [3.245, 0.01, 14.317], [8.617, 1.602, 16.359], [5.397, 10.401, 13.134]]}, "structure_after_r2SCAN": {"cell_angstrom": [10.5, 10.5, 29.0], "elements": "O Si O O O O O O O O O O O Si Si Si O O Si Si O O O O Si Si O Si Si O Si O Si O O O O Si O Si Si O O O Si O O O O O Si O O O O O O O Si O Si O Si O O Si Si Si Si O O O O Hf O O O Hf O O O Hf O O Hf O O Hf Hf O O Hf O O O O Hf O O O O Hf Hf O Hf O Hf Hf O Hf O O O Hf O O Hf O O Hf O O O Hf Hf O Hf O O O O Hf Hf O O Hf O O O O O Hf O O O Sc O O O O La O O La O La O O Sc O Sc La Sc O", "tags": "10011000111011110011001000001110011011000111110101101001111000011100110012112122211122112221111112212122222121121222112122112111221221122111222111111111111111111111", "positions_angstrom": [[1.091, 6.192, 14.685], [8.002, 7.991, 6.019], [7.133, 3.147, 7.39], [7.906, 7.205, 12.398], [3.751, 8.221, 9.943], [8.863, 3.274, 5.482], [6.727, 7.056, 5.632], [1.797, 2.548, 8.469], [9.638, 5.695, 11.058], [5.026, 3.73, 19.166], [2.483, 3.246, 14.499], [3.029, 1.208, 6.555], [1.354, 8.8, 10.742], [0.812, 7.497, 15.497], [7.21, 2.99, 10.832], [3.788, 6.334, 13.532], [7.755, 9.486, 5.357], [6.931, 1.698, 5.133], [3.698, 3.413, 13.445], [1.627, 7.544, 11.732], [6.109, 5.636, 7.765], [7.339, 0.576, 7.494], [6.622, 4.313, 10.132], [2.779, 5.827, 8.371], [5.842, 5.8, 6.178], [6.678, 1.872, 8.26], [9.803, 2.257, 7.938], [6.895, 0.259, 5.935], [3.959, 9.812, 9.727], [8.856, 6.675, 17.533], [9.947, 4.154, 11.443], [10.271, 7.116, 8.15], [10.006, 3.238, 6.619], [5.338, 6.866, 13.486], [3.836, 1.967, 12.496], [5.298, 10.439, 5.937], [8.385, 9.864, 13.389], [5.155, 1.044, 11.963], [10.113, 4.796, 7.065], [2.876, 5.554, 6.771], [8.895, 7.682, 8.809], [7.411, 1.901, 9.677], [1.181, 7.513, 17.068], [0.13, 7.564, 12.46], [9.264, 7.197, 11.563], [1.127, 0.114, 12.527], [8.03, 8.326, 7.604], [6.245, 2.248, 11.88], [1.516, 6.285, 6.186], [2.81, 7.555, 12.884], [1.302, 10.412, 10.93], [4.183, 9.732, 8.103], [0.285, 3.928, 12.746], [0.881, 2.665, 5.97], [4.234, 6.1, 6.047], [9.263, 8.266, 10.276], [4.916, 6.083, 9.988], [5.127, 0.152, 10.548], [3.403, 6.619, 9.696], [3.01, 3.944, 6.578], [10.464, 6.344, 6.726], [6.355, 4.455, 5.363], [4.367, 0.51, 7.14], [0.044, 3.435, 10.145], [0.288, 0.803, 9.997], [6.367, 5.712, 9.337], [2.219, 2.569, 6.889], [7.271, 3.165, 5.777], [0.366, 2.21, 9.174], [7.718, 6.598, 9.399], [9.401, 7.14, 5.72], [5.075, 1.674, 8.043], [4.637, 5.965, 17.681], [9.138, 9.728, 23.224], [4.728, 10.263, 18.782], [0.227, 7.067, 19.995], [5.637, 8.264, 21.831], [8.956, 0.582, 19.478], [2.137, 0.487, 21.644], [2.138, 3.012, 21.833], [7.388, 0.521, 23.6], [8.331, 4.604, 16.582], [3.709, 1.742, 20.063], [9.814, 8.234, 15.443], [7.386, 7.146, 22.121], [3.886, 5.772, 23.592], [7.699, 3.014, 15.561], [5.289, 7.031, 15.996], [2.138, 9.729, 23.226], [3.889, 8.58, 23.652], [9.136, 0.482, 21.642], [5.811, 8.709, 19.589], [6.202, 8.221, 17.649], [1.582, 1.081, 17.677], [2.27, 4.017, 17.798], [10.331, 4.529, 19.037], [0.593, 2.979, 18.055], [3.888, 0.522, 23.596], [2.138, 8.262, 21.834], [4.283, 7.188, 19.961], [5.638, 5.738, 21.639], [2.242, 0.504, 19.527], [3.887, 1.897, 22.125], [9.137, 3.007, 21.836], [5.638, 4.481, 23.221], [7.384, 3.332, 23.651], [3.886, 7.148, 22.123], [0.84, 9.723, 17.074], [7.386, 8.58, 23.648], [9.102, 6.01, 19.459], [1.945, 9.26, 18.767], [0.389, 3.329, 23.651], [7.403, 9.822, 19.583], [5.638, 9.73, 23.224], [9.139, 8.259, 21.833], [0.385, 5.77, 23.601], [5.372, -0.091, 16.806], [7.494, 4.808, 18.625], [9.141, 5.731, 21.64], [5.732, 5.52, 19.327], [2.132, 5.736, 21.642], [3.888, 3.331, 23.651], [4.032, 1.053, 15.886], [8.21, 8.413, 16.762], [0.387, 7.142, 22.126], [0.434, 1.507, 19.941], [5.618, 1.841, 19.4], [3.55, 4.911, 12.712], [0.388, 8.578, 23.652], [7.387, 5.773, 23.592], [1.563, 8.944, 15.073], [2.137, 4.48, 23.224], [7.386, 1.894, 22.126], [9.165, 1.862, 17.965], [5.89, 1.813, 17.502], [0.388, 1.894, 22.125], [5.637, 3.014, 21.83], [9.579, 9.635, 17.979], [7.504, 1.912, 20.063], [7.346, -0.182, 16.317], [5.64, 0.488, 21.644], [9.138, 4.479, 23.225], [0.385, 0.519, 23.596], [7.21, 7.051, 20.007], [6.49, 5.331, 15.935], [0.554, 4.329, 14.626], [2.735, 0.249, 10.229], [5.099, 3.543, 14.234], [8.453, 3.464, 11.738], [8.998, 5.234, 14.805], [4.323, 3.584, 16.537], [2.162, 6.369, 10.733], [4.577, 8.955, 15.591], [7.067, 4.943, 13.681], [3.67, 6.107, 15.144], [2.131, 6.282, 18.877], [7.101, 7.814, 15.2], [10.261, 3.574, 16.361], [6.861, 8.698, 13.412], [10.338, 0.449, 15.527], [10.209, 9.783, 13.908], [3.208, -0.077, 14.189], [8.612, 1.396, 16.108], [5.381, 10.37, 13.054]]}, "run_times": ["melt and quench of 2 cells with the learned potential PET-MAD, 64 runs (164 atoms): 2,180 to 5,998 s each on 4 vCPUs (AMD EPYC, Intel Xeon).", "r²SCAN relaxation, 128 runs (164 atoms): 141 to 934 s each on 16 vCPUs (AMD EPYC, Intel Xeon).", "HSE06 single point, 4 runs (164 atoms): 595 to 769 s each on 16 vCPUs (AMD EPYC, Intel Xeon)."]}